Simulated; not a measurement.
{"formula": "Ca2LaNbO6", "space_group": "Pc", "property": "refractive index and optical absorption", "method": {"name": "r²SCAN by independent particles, moved to HSE06's gap, without excitons, local fields, phonons or spin–orbit coupling", "program": "dft", "known_error": "In our tests on 54 crystals with direct gaps over 1.2 eV, it missed the refractive index measured below the gap by 3% on average, while Abbe numbers were about a quarter too high, and absorption near the edge was often only half the measured."}, "notes": ["r²SCAN misplaces the f levels of La, so the transitions from or to them are unreliable.", "The onsets share the error of HSE06's gap. In our tests on 35 oxides of early transition metals to which it gave over 4 eV, HSE06's gap was always wider than the measured one, mostly an edge of absorption, by 1.0 eV on average.", "The remaining notes are on the crystal's structure and ground state.", "In a wide-gap oxide of Ti, V, Nb, Ta, Mo or W, the gap in r²SCAN is typically 0 to 15% below the measured edge of absorption, by our tests."], "structure": {"cell": {"a": 5.658, "b": 5.903, "c": 9.924, "beta": 124.66}, "sites": [["Ca", "2a", 0, 0.1942, 0], ["Ca", "2a", 0.2284, 0.2478, 0.7461], ["La", "2a", 0.461, 0.3036, 0.4913], ["Nb", "2a", 0.7265, 0.2474, 0.2437], ["O", "2a", 0.0674, 0.0676, 0.2998], ["O", "2a", 0.3893, 0.4273, 0.1934], ["O", "2a", 0.4823, 0.0314, 0.6762], ["O", "2a", 0.617, 0.2978, 0.0165], ["O", "2a", 0.8454, 0.1949, 0.4751], ["O", "2a", 0.9694, 0.4706, 0.8139]], "relaxed_in": "r²SCAN", "starting_structure": "a guess, made by putting other elements into another crystal's structure, and relaxing or resizing it with learned potentials"}, "values": {"refractive_index_at_long_wavelengths": 2.02, "electronic_permittivity": 4.09, "refractive_index_at_589_nm": 2.07, "refractive_index_at_589_nm_by_polarisation": {"at 16° from c": 2.04, "along b": 2.08, "at 18° from a": 2.08}, "birefringence_at_long_wavelengths": 0.038, "birefringence_at_589_nm": 0.041, "abbe_number": 33, "onset_of_direct_absorption_at_1_per_μm_eV": 5.35, "onset_above_band_gap_eV": 0.25, "onset_of_direct_absorption_at_10_per_μm_eV": 5.51, "direct_absorption_at_589_nm_per_μm": 0, "efficiency_of_an_ideal_solar_cell_0.5_μm_thick_by_direct_absorption_percent": 0.0}, "ground_state": {"method": "r²SCAN", "program": "dft", "energy_above_hull_meV_per_atom": 0, "magnetic_order": "none"}, "notes_on_the_results": {"notes": ["Every transition is moved up by 1.12 eV, which makes the least direct gap 5.29 eV, as in HSE06. The band gap in HSE06 is 5.10 eV, and without phonons nothing is absorbed between the two.", "The transition across r²SCAN's least direct gap, at Γ, is weak: its Kane energy 2|p|²/m is 0.20 eV, as a mean over polarisations. The first transition at that point whose mean Kane energy is 1 eV or more lies 0.60 eV higher.", "The polarisations' onsets lie close together: their spread, from where one reaches 1 per μm to where all do, is 0.06 eV.", "Up to 12 eV, the mean ε₂, smoothed by 0.1 eV, has peaks of 5.5 at 6.2 eV and 5.9 at 9.7 eV."]}, "run_times": {"this_property": ["HSE06 single point with band energies (20 atoms, 24 k-points, bands at 7 k-points): 33 s on 16 vCPUs (AMD EPYC).", "r²SCAN single point with independent-particle optics (20 atoms, 72 k-points, 36-point k-mesh for the optics, 194 bands, k·p interpolation between the k-points): 1.8 min on 4 vCPUs (AMD EPYC).", "r²SCAN single point with independent-particle optics (20 atoms, 72 k-points, 1 k-point for the optics, 89 empty bands): 66 s on 4 vCPUs (AMD EPYC).", "Together these used 20 vCPU-minutes."]}}